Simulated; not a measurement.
{"formula": "ScMn6Fe6", "space_group": "Immm", "property": "plasma frequency and Fermi velocity", "method": {"name": "r²SCAN", "program": "The DFT code and BoltzTraP2 26.3.1", "known_error": "In our tests on 28 metals, its plasma frequencies missed the measured ones by 13% in the median and were mostly too high, most of all in the magnets Fe and FeSn, at 1.7 and 2.6 times the measured."}, "notes": ["BoltzTraP2 interpolated the bands from 3374 irreducible k-points. The sums over the Fermi surface are at 300 K, without spin–orbit coupling, averaged over magnetic domains. The plasma frequency is Drude's, unscreened. All electrons are taken to have one mean free path λ, which isn't calculated. Correlations that make electrons heavier are left out.", "These are the figures of the magnetic order that is given, and can change much with that order.", "The remaining notes are on the crystal's structure and ground state.", "r²SCAN puts the magnetic metals Cr, Fe and Co too low in energy beside many of their compounds, so one that has been made can seem unstable, most of all where that element is among its competing phases.", "r²SCAN can give a metal moments that are too large, or that the real one lacks, and can choose the wrong order.", "r²SCAN's large moments on Mn made several metals' volumes over 5% too large in our tests."], "caution": "The crystal's structure or ground state is in some doubt; see the notes after the results.", "values": {"plasma_frequency_eV": 1.65, "rms_fermi_velocity_1e5_m_per_s": 1.48, "resistivity_times_mean_free_path_1e-16_ohm_m2": 29.5, "lowest_plasma_frequency_eV": 1.3, "highest_plasma_frequency_eV": 1.85, "resistivity_times_mean_free_path_along_best_axis_1e-16_ohm_m2": 23.9, "resistivity_times_mean_free_path_along_worst_axis_1e-16_ohm_m2": 43.3}, "structure": {"cell": {"a": 4.75, "b": 8.459, "c": 8.668}, "sites": [["Sc", "2a", 0, 0, 0], ["Mn", "4g", 0, 0.3517, 0], ["Mn", "4h", 0, 0.2973, 0.5], ["Mn", "4i", 0, 0, 0.3582], ["Fe", "4j", 0.5, 0, 0.2283], ["Fe", "8k", 0.25, 0.25, 0.25]], "relaxed_in": "r²SCAN", "starting_structure": "a calculated one from the Alexandria database"}, "ground_state": {"method": "r²SCAN", "program": "dft", "energy_above_hull_meV_per_atom": 85, "magnetic_order": "antiferromagnetic", "kind_of_order_is_decided_in_this_method": false}, "notes_on_the_results": {"notes": ["The plasma frequency is 1.85 eV along a, 1.74 along b and 1.30 along c, with a root mean square of 1.65. On their own k-mesh, these sums have 0.64 states per eV and atom at the Fermi level.", "The resistivity times λ is 23.9 × 10⁻¹⁶ Ω m² along a, 27.1 along b and 43.3 along c, with a harmonic mean of 29.5.", "The remaining notes are on the crystal's structure and ground state.", "The magnetic order is undecided, since the lowest states are too close to rank with confidence.", "A non-collinear magnetic order, of which none was calculated, is likely to be lower.", "In its magnetic order, a distortion shifts atoms by up to 0.03 Å, which is averaged out in the structure that is given."]}, "run_times": {"this_property": ["r²SCAN single point with band energies, 33 runs (26 atoms, 252 k-points, spin-polarised): from 80 s (bands at 70 k-points) to 7.2 min (bands at 225 k-points) on 16 vCPUs, summing to 1.7 h.", "BoltzTraP2, band interpolation and Boltzmann transport, 4 runs (26 atoms, 30 bands): from 6 s (70 irreducible k-points) to 17 s (1,216 irreducible k-points) on 4 vCPUs (AMD EPYC), summing to 39 s.", "BoltzTraP2, band interpolation and Boltzmann transport (26 atoms, 30 bands, 3,374 irreducible k-points): 42 s on 32 vCPUs (AMD EPYC).", "Together these used 27 vCPU-hours."]}}